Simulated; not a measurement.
{"formula": "MgB", "space_group": "R-3m", "property": "electron–phonon coupling and superconductivity", "method": {"name": "Harmonic phonons and their coupling to the electrons by linear response in r²SCAN, without spin–orbit coupling, and then the isotropic Eliashberg equations, with an assumed μ* of 0.13, the conventional value (arXiv:cond-mat/9604124), which we take at the phonons' root mean square energy", "program": "dft", "known_error": "In our tests on 39 superconductors it gave 0.3 to 5.5 times the measured transition temperature, and typically 1.3 times, on 20 its λ was typically 1.5 times the value inferred from experiment, and a few metals that hardly superconduct, or don't, got transitions of up to 12 K."}, "notes": ["The mesh of phonons stands for a supercell 12 Å wide. The electrons' smearing of 0.4 eV, with which the phonons were calculated, can hide a weak charge-density wave. For the sums over the Fermi surface, the phonons and their coupling were interpolated onto a much denser mesh.", "Our own script gets the gap at 0 K, which is Δ and not 2Δ, from the isotropic transition by Mitrović's fit, the coherence length from that gap, and the penetration depth from λ and the plasma energy, as means over directions for a crystal without defects."], "caution": "Some of these results are doubtful; see the notes after them.", "values": {"electron_phonon_coupling_lambda": 0.4, "lambda_by_the_element_that_moves": {"Mg": 0.11, "B": 0.29}, "three_lowest_branches_share_of_lambda_percent": 11, "most_strongly_coupled_share_of_the_zone_that_gives_half_of_lambda_percent": 15, "superconducting_temperature_K": 0.95, "superconducting_temperature_at_other_mu_star_K": {"0.10": 2.3, "0.16": 0.29}, "superconducting_temperature_anisotropic_K": 23, "superconducting_temperature_by_mcmillans_formula_K": 1.2, "superconducting_temperature_by_allen_and_dynes_formula_K": 1.2, "superconducting_gap_meV": 0.14, "gap_spread_percent": 330, "london_penetration_depth_nm": 40, "coherence_length_nm": 860, "sommerfeld_coefficient_with_phonon_enhancement_mJ_per_K2_per_mol_of_formula_units": 1.5, "states_of_both_spins_at_fermi_level_per_eV_per_atom": 0.23, "plasma_energy_eV": 5.8, "root_mean_square_fermi_speed_1e6_m_per_s": 0.83, "coupling_weighted_logarithmic_mean_phonon_energy_meV": 56, "coupling_weighted_root_mean_square_phonon_energy_meV": 68, "lambda_times_mean_square_phonon_energy_meV2": 1800, "phonon_energy_below_which_half_of_lambda_lies_meV": 70, "highest_phonon_energy_meV": 100}, "structure": {"cell": {"a": 3.122, "c": 17.937}, "sites": [["Mg", "6c", 0, 0, 0.0925], ["B", "6c", 0, 0, 0.3331]], "relaxed_in": "r²SCAN", "starting_structure": "a calculated one from the Alexandria database"}, "ground_state": {"method": "r²SCAN", "program": "dft", "energy_above_hull_meV_per_atom": 11, "magnetic_order": "none"}, "notes_on_the_results": {"notes": ["The anisotropic transition temperature is from equations that let the gap vary over the Fermi surface, and follow the density of states away from the Fermi level. At a quarter of that temperature, the middle 90% of the states at the Fermi level have gaps of 0.03 to 3.93 meV, a spread of 329% of their mean. Those gaps fall into two groups, with about 75% of the states near 0.26 and the rest near 3.78 meV.", "The isotropic gap and coherence length may be far off in a crystal with two groups of gaps.", "With an eighth of the points on the mesh for the Fermi surface, λ comes out within 1%, and the transition within 0.1 K. The full mesh's density of states is within 3% of the converged one. The phonons' own mesh wasn't refined.", "A run warned that the anisotropic equations gave gaps of both signs. An assumed μ* can then stand for too little repulsion, so their transition temperature may be too high.", "The anisotropic transition temperature is over three times the isotropic one. It and the gaps' spread may rest on the coupling between a few states, which the mesh may not resolve."]}, "run_times": {"this_property": ["r²SCAN single point (4 atoms, 256 k-points): 5 s on 4 vCPUs (AMD EPYC).", "r²SCAN relaxation (4 atoms, 864 k-points, 4 steps): 9 s on 4 vCPUs (Intel Xeon).", "r²SCAN relaxation (4 atoms, 4,624 k-points, 3 steps): 7 s on 16 vCPUs (AMD EPYC).", "r²SCAN DFPT electron–phonon coupling with its ground state, Boltzmann resistivity and Eliashberg equations (4 atoms, 864 k-points, 32-point q-mesh, 16,384-point fine k- and q-mesh): 6.0 min on 16 vCPUs (AMD EPYC).", "Together these used 99 vCPU-minutes."]}}